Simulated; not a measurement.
{"formula": "Ga8SbAs7", "space_group": "F-43m", "property": "core-level binding energy in X-ray photoemission", "of": {"line": "As 3d5/2"}, "method": {"name": "HSE06 without the valence electrons' spin–orbit coupling, with a core electron taken out of one atom in a supercell of 64 atoms, and the valence electrons relaxed (ΔSCF)", "program": "dft", "known_error": "In our tests without moments, this calculation in HSE06 put 15 measured lines of elements past Ti too low by 0.4 to 2.8 eV, so only differences between one element's crystals should be set against measurements."}, "notes": ["The hole leaves the supercell charged. The DFT code adds 0.14 eV for its periodic images, with the electrons' permittivity of 12.4 that it gives in r²SCAN.", "Counted from the valence band's top, an energy tells as much of that top as of the atom's charge, and a spectrum that is counted from the Fermi level would lie higher.", "If the valence band's top is mainly of the p states of Sb, spin–orbit coupling would raise it, and the energy with it, by tenths of an eV.", "The sites of As are numbered as the structure lists them, and a value without a site is the mean over its atoms.", "The energies are the calculation's own, with no measured line to set their scale. In the supercell, the DFT code's search for a lower state of the electrons was off. Satellites, vibrations and surfaces are left out.", "The remaining notes are on the crystal's structure and ground state.", "With spin–orbit coupling a gap in r²SCAN is usually too narrow, so it needn't be nearer the real one than the gap without."], "caution": "The crystal's structure or ground state is in some doubt; see the notes after the results.", "structure": {"cell": {"a": 11.455}, "sites": [["Ga", "16e", 0.1295, 0.1295, 0.1295], ["Ga", "16e", 0.6247, 0.6247, 0.6247], ["Sb", "4a", 0, 0, 0], ["As", "4b", 0.5, 0.5, 0.5], ["As", "24g", 0.0001, 0.25, 0.25]], "relaxed_in": "r²SCAN", "starting_structure": "an ordered model of a disordered alloy, made by putting other elements into a structure from the Materials Project or the Crystallography Open Database and relaxing it with the learned potential PET-OMat"}, "values": {"binding_energy_from_the_valence_band_top_eV": 40.2, "binding_energy_from_the_valence_band_top_by_site_eV": {"As1": 40.25, "As2": 40.2}, "counted_from": "the valence band's top"}, "ground_state": {"method": "r²SCAN", "program": "dft", "energy_above_hull_meV_per_atom": 18, "magnetic_order": "none"}, "notes_on_the_results": {"notes": ["The same calculation in plain r²SCAN gives a mean of 41.29 eV. Part of that difference is the core's own, and alike in all of the element's crystals.", "The remaining notes are on the crystal's structure and ground state.", "Without spin–orbit coupling, a narrow gap in r²SCAN of a compound of Sb, Te, Hg or Tl can be too wide as well as too narrow."]}, "run_times": {"this_property": ["HSE06 single point (16 atoms, 32 k-points): 41 s on 16 vCPUs (AMD EPYC).", "r²SCAN DFPT permittivity and Born charges with their ground state (16 atoms, 5×5×5 k-mesh, further k-points of its own for the field's response): 70 s on 16 vCPUs (AMD EPYC).", "pydefect, image-charge correction: 2 s on 4 vCPUs (Intel Xeon).", "HSE06 ΔSCF core-level binding energy from a ground state and a spin-polarised core-hole run, 2 runs (64 atoms, 2×2×2 k-mesh): 49 min to 1.9 h each on 32 vCPUs (Intel Xeon).", "r²SCAN single point (16 atoms, 32 k-points): 12 s on 4 vCPUs (AMD EPYC).", "r²SCAN ΔSCF core-level binding energy from a ground state and a spin-polarised core-hole run, 2 runs (64 atoms, 2×2×2 k-mesh): 1.8 to 3.1 min each on 16 vCPUs (AMD EPYC).", "Together these used 88 vCPU-hours."]}}